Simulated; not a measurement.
{"formula": "La2GeSe", "space_group": "C2/c", "property": "band gap", "method": {"name": "HSE06, without phonons or spin–orbit coupling", "program": "dft", "known_error": "In our tests HSE06 closed several narrow gaps, of up to 0.3 eV, and an optical one of 0.75 eV. A zero can also be false where the real crystal has a lower symmetry."}, "notes": ["The calculation keeps the crystal's symmetry, so it could miss a gap that needs orbitals or charges to order, or atoms to pair."], "caution": "The crystal's structure or ground state is in some doubt; see the notes after the results.", "structure": {"cell": {"a": 8.748, "b": 17.451, "c": 7.578, "beta": 125.03}, "sites": [["La", "8f", 0.2401, 0.0627, 0.2435], ["La", "8f", 0.2469, 0.1877, 0.7438], ["Ge", "4e", 0, 0.1895, 0.25], ["Ge", "4e", 0, 0.9353, 0.25], ["Se", "4e", 0, 0.4391, 0.25], ["Se", "4e", 0, 0.6858, 0.25]], "relaxed_in": "r²SCAN+rVV10", "starting_structure": "a calculated one from the Alexandria database"}, "values": {"band_gap_eV": 0.0}, "ground_state": {"method": "r²SCAN+rVV10", "program": "dft", "energy_above_hull_meV_per_atom": 1, "band_gap_eV": 0.0, "magnetic_order": "none"}, "notes_on_the_results": {"notes": ["The valence and conduction bands overlap, by at least 0.16 eV.", "The remaining notes are on the crystal's structure and ground state.", "The ground state's bands, in r²SCAN+rVV10, touch or overlap only slightly, and that functional can close a real gap."]}, "run_times": {"this_property": ["HSE06 single point with band energies (16 atoms, 36 k-points, bands at 11 k-points): 37 s on 32 vCPUs (Intel Xeon)."]}}